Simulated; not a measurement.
{"formula": "Ni6Ge2H", "space_group": "Fm-3m", "property": "relaxed structure and formation energy", "method": {"name": "r²SCAN", "program": "dft", "known_error": "On alloys and other crystals with few anions or none in our tests, it missed measured formation enthalpies by 0.05 eV per atom and volumes by 1.5% on average. Its competing phases and elements may have used any of our builds. Put on one zero, their energies agreed within 0.13 meV per atom in nine of ten, but about one magnetic run in fifty ended in another state."}, "notes": ["A learned potential took the relaxation's first steps, and DFT finished it. No distortion of lower symmetry was looked for, except any that an order of spins or orbitals brings, so the crystal may be unstable against one.", "The hull is built from a list of measured and predicted phases of these elements, in the same method. Most of those were relaxed by a learned potential and then loosely by DFT, which in a few left the potential's cell as it was.", "In our tests the cohesive energies of 22 transition metals missed by 0.4 eV per atom on average, and a compound carries its elements' errors in proportion.", "The states at the Fermi level are averaged over about 0.1 eV.", "Our list of phases has no other structure of this formula, so none was compared."], "structure": {"cell": {"a": 7.123}, "sites": [["Ni", "24e", 0.2527, 0, 0], ["Ge", "8c", 0.25, 0.25, 0.25], ["H", "4a", 0, 0, 0]], "relaxed_in": "r²SCAN", "before_relaxation": {"source": "a guess, made by putting other elements into another crystal's structure, and relaxing or resizing it with learned potentials", "space_group": "Fm-3m", "cell": {"a": 7.115}, "sites": [["Ni", "24e", 0.2524, 0, 0], ["Ge", "8c", 0.25, 0.25, 0.25], ["H", "4a", 0, 0, 0]]}}, "values": {"formation_energy_eV_per_atom": -0.227, "energy_above_hull_meV_per_atom": 0, "cohesive_energy_eV_per_atom": 4.45, "band_gap_eV": 0.0, "states_at_fermi_level_per_eV_per_atom": 0.36, "unenhanced_sommerfeld_coefficient_mJ_per_K2_per_mol_of_atoms": 0.85, "density_g_per_cm3": 9.16, "volume_Å3_per_atom": 10.04, "magnetic_order": "none", "dimensions_of_bonding": 3, "is_polar": false, "nearest_neighbours_Å": {"Ni–H": 1.8, "Ni–Ge": 2.52}, "neighbours": {"Ni": "1 H at 1.80 Å, 8 Ni (4 at 2.49 and 4 at 2.55 Å) and 4 Ge at 2.52 Å", "Ge": "12 Ni at 2.52 Å [cuboctahedron]", "H": "6 Ni at 1.80 Å [HNi₆ octahedron]"}, "shortest_distances_of_other_pairs_Å": {"Ge–Ge": 3.56}, "lowest_mixture_of_other_formulas": [{"formula": "Ni9Ge3H2", "space_group": "P-3m1", "share_of_atoms": 0.778, "formation_energy_eV_per_atom": -0.211, "structure_is_by_analogy": true}, {"formula": "Ni3Ge", "space_group": "Pm-3m", "share_of_atoms": 0.222, "formation_energy_eV_per_atom": -0.244, "structure_is_from": "the Materials Project"}], "energy_above_that_mixture_meV_per_atom": -9}, "notes_on_the_results": {"notes": ["The formation energy is relative to ferromagnetic fcc Ni, diamond Ge and H₂ molecules.", "The relaxed crystal is itself among the listed phases, one built by analogy with a form of Ni₆Sn₂H.", "No lower state came from starting with parallel spins."]}, "run_times": {"relaxation_and_ground_state": ["The learned potential PET-OMat, first guess at the structure, which DFT may not use (9 atoms): 11 s on 4 vCPUs (AMD EPYC).", "r²SCAN single point, 5 runs (9 atoms): from 5 s (7×7×7 k-mesh, light settings) to 11 s (7×7×7 k-mesh, spin-polarised, light settings) on 4 vCPUs (Intel Xeon), summing to 45 s.", "r²SCAN relaxation (9 atoms, 432 k-points, 5 steps): 12 s on 4 vCPUs (Intel Xeon).", "r²SCAN single point with band energies (9 atoms, 8×8×8 k-mesh, bands at 96 k-points): 15 s on 4 vCPUs (Intel Xeon).", "Together these used 5.5 vCPU-minutes."]}}